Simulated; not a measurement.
{"formula": "LiTl3Co2Cl8", "space_group": "P-3m1", "property": "orbital make-up of the electronic states", "method": {"name": "r²SCAN+U+rVV10 (U = 2.3 eV on Co), with Löwdin's projections of the states", "program": "our DFT code", "known_error": "In our tests on eleven compounds of Cr to Ni, VASP's U, which acts on other orbitals than our DFT code's, gave the d states 1 to 9 points more of the valence edge, in one made the lowest empty state another band's, and moved the d states' centre up by up to 0.4 eV and the anion's p down by up to 0.6 in the five where those were compared, while another choice of orbitals often changes a share by 10 to 60% of itself."}, "notes": ["Our DFT code projects the states on free atoms' orbitals, made orthogonal by Löwdin's method, and our own script averages over energy, so counts and shares are approximate.", "A shell's centre is the mean energy of the middle 80% of its filled states, over all its element's atoms, and its marks are the means around their 10% and 90% points. Its count includes its share of the bonds, so a formally empty shell has one too.", "Energies are from the valence-band top, and states are counted down to −12 eV, or −17 for Tl 6s, Tl 6p and Cl 3p. A shell may have gaps between its marks, so its centre is a mean and needn't be a level. Weight in a distant band can pull a mark far out, and the centre too.", "The U lowers the filled states of the shell that it acts on and raises the empty ones, so these figures depend on its size.", "The shares of the highest filled and the lowest empty state are means over any states that are degenerate with them. Those within 0.3 eV can differ, since a flatter band nearby can outweigh that state.", "The rest of the states lies in shells that aren't named, such as most elements' outer s, or in no orbital, as between the atoms. Most metals' empty p shells aren't projected on, so their neighbours' counts and shares take in part of that weight.", "These states are calculated without spin–orbit coupling, which would split Tl 6p.", "The remaining notes are on the crystal's structure and ground state.", "In our tests on five chlorides and bromides, the gap in r²SCAN with a U was up to 1.5 eV too narrow.", "r²SCAN+U+rVV10 can choose the wrong magnetic order, or give one to a crystal that really has none."], "caution": "The crystal's structure or ground state is in some doubt; see the notes after the results.", "structure": {"cell": {"a": 6.938, "c": 8.803}, "sites": [["Li", "1a", 0, 0, 0], ["Tl", "1b", 0, 0, 0.5], ["Tl", "2d", "1/3", "2/3", 0.121], ["Co", "2d", "1/3", "2/3", 0.71], ["Cl", "2d", "1/3", "2/3", 0.457], ["Cl", "6i", 0.1611, 0.8389, 0.8152]], "relaxed_in": "r²SCAN+U+rVV10 (U = 2.3 eV on Co)", "starting_structure": "a calculated one from the Alexandria database"}, "values": {"filled_shells": {"Tl 6s": {"electrons_per_atom": 2.0, "centre_eV": -2.93, "lower_mark_eV": -4.5, "upper_mark_eV": -0.5}, "Tl 6p": {"electrons_per_atom": 0.7, "centre_eV": null, "lower_mark_eV": null, "upper_mark_eV": -0.9}, "Co 3d": {"electrons_per_atom": 7.2, "centre_eV": -2.78, "lower_mark_eV": -4.7, "upper_mark_eV": -0.3}, "Cl 3p": {"electrons_per_atom": 5.6, "centre_eV": -1.79, "lower_mark_eV": -3.9, "upper_mark_eV": -0.5}}, "shares_within_0.3_eV_of_the_valence_band_top_percent": {"Cl 3p": 51, "Co 3d": 40, "Tl 6s": 6, "Tl 6p": 1, "the rest": 1}, "shares_within_0.3_eV_of_the_conduction_band_bottom_percent": {"Co 3d": 81, "Cl 3p": 9, "Tl 6p": 4, "the rest": 6}, "shares_of_the_highest_filled_state_percent": {"Cl 3p": 53, "Co 3d": 39, "Tl 6s": 8, "the rest": 1}, "shares_of_the_lowest_empty_state_percent": {"Co 3d": 77, "Tl 6p": 9, "Cl 3p": 8, "the rest": 6}}, "ground_state": {"method": "r²SCAN+U+rVV10", "program": "our DFT code", "energy_above_hull_meV_per_atom": 47, "magnetic_order": "antiferromagnetic"}, "notes_on_the_results": {"notes": ["Part of Tl 6p lies far down, among the s bands, which pull its lower mark down to −14.3 eV, and can pull its centre too, which comes out at −4.50 eV, so neither is given as a value.", "The remaining notes are on the crystal's structure and ground state.", "The electrons with a U may settle in several states, and this is the lowest that a search found in this cell."]}, "run_times": {"this_property": ["Our DFT code, r²SCAN+U+rVV10 single point with density of states (28 atoms, 36 k-points, 280-point k-mesh for the density of states, spin-polarised): 2.0 min on 16 vCPUs (AMD EPYC)."]}}